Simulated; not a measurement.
{"formula": "MoMn2", "space_group": "Fd-3m", "property": "magnetic ground state among collinear orders", "method": {"name": "r²SCAN", "program": "dft", "known_error": "On metals of V to Ni other than oxides and halides in our tests, it told rightly whether a magnet has a net moment or is an antiferromagnet in 82 of 96, made strong magnets' net moments 14% too large on average, and gave moments to 13 of 22 that have no magnetic order. Its competing phases and elements may have used any of our builds. Put on one zero, their energies agreed within 0.13 meV per atom in nine of ten, but about one magnetic run in fifty ended in another state."}, "notes": ["The moments are spins alone, and a site's is that within a sphere whose radius is about 0.4 of its atom's shortest bond.", "Plain r²SCAN's moments in the antiferromagnetic metals that we tested were about right where the measured ones are large, but 1 to 2 μB too high where those are about 2 μB or less. Plain r²SCAN also gives moments, small or large, to many metals that have no magnetic order."], "caution": "Some of these results are doubtful; see the notes after them.", "values": {"magnetic_order": "antiferromagnetic", "kind_of_order_is_decided_in_this_method": true, "net_moment_μB_per_formula_unit": 0.0, "site_moments_μB": {"Mn": [2.92, -2.92]}, "list_of_orders": [{"order": "the ground state's order (spins opposed in 2/3 of the Mn–Mn pairs at 2.44 Å and 1/3 at 4.23 Å)", "energy_meV_per_magnetic_atom": -214}, {"order": "spins opposed in 2/3 of the Mn–Mn pairs at 2.44 Å and 2/3 at 4.23 Å", "energy_meV_per_magnetic_atom": -190}, {"order": "spins opposed in 1/4 of the Mn–Mn pairs at 2.44 Å and half at 4.23 Å", "energy_meV_per_magnetic_atom": -120}, {"order": "spins opposed in 1/3 of the Mn–Mn pairs at 2.44 Å and 2/3 at 4.23 Å", "energy_meV_per_magnetic_atom": -114}, {"order": "parallel spins (2.2 μB on Mn)", "energy_meV_per_magnetic_atom": 0}]}, "structure": {"origin_choice": 2, "cell": {"a": 6.901}, "sites": [["Mo", "8a", 0.125, 0.125, 0.125], ["Mn", "16d", 0.5, 0.5, 0.5]], "relaxed_in": "r²SCAN", "starting_structure": "a calculated one from the Open Quantum Materials Database"}, "ground_state": {"method": "r²SCAN", "program": "dft", "energy_above_hull_meV_per_atom": 128}, "notes_on_the_results": {"notes": ["By their coarse meshes of k-points, the list's energies can be several meV off.", "Another structure of this formula, one built by analogy with a form of MoFe₂, in space group P6_3/mmc, lies 29 meV per atom below the crystal.", "Spins are opposed in 2/3 of the Mn–Mn pairs at 2.44 Å.", "This is the lowest state found from 18 collinear starts. The list's distances and energies, per Mn, are from rougher runs with fewer k-points, on one structure close to the final one. With the two compared states relaxed and with the full k-points, this state lies 190 meV per Mn below parallel spins.", "In its magnetic order, a distortion strains the crystal by up to 0.5% and shifts atoms by up to 0.06 Å, which is averaged out in the structure that is given."]}}